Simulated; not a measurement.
{"material": "P-31m Ta₂N(11-2-1) on R-3m PdCoO₂(01-15)", "family": "joints between two conductors", "design": {"substrate": "PdCoO2", "film": "Ta2N", "fit": 1}, "method": "One abrupt interface between two stoichiometric slabs in vacuum, at 0 K, with the film strained to the substrate. Indices are on the axes of each space group's standard setting. Each crystal was relaxed beforehand in r²SCAN+rVV10 in VASP. The learned potential PET-MAD ranked its faces and endings, and with D3 chose the arrangement, and but for magnetic metals and some other magnets set the film's thinning and inner displacements and each slab's far face, which DFT holds as they are. r²SCAN+rVV10 in our DFT code (PAW, 480 eV, dipole correction) relaxed up to 6 Å on each side of the interface, and the same atoms of each slab alone, for up to three pairs of endings. The values are those of the pair with the highest work of separation less the cost of its two cuts, which is the potential's less what the bare slabs gain in DFT.", "check_against_measurements": {"summary": "The works were compared with published values for 30 pairs. The 6 pairs of solid elements, whose values rest on estimated surface energies, were 0.27 J/m² off (root mean square), but the 24 of a metal on a carbide, nitride or boride, mostly measured as liquid drops and then raised by 28% (the median by which the solid metals' calculated surface energies exceed their liquids' measured surface tensions), were 1.3 J/m² too high on average, and their differences hardly beat predicting none (1.15 against 1.26 J/m²). The work functions of 41 faces, nearly all of elements, were 0.31 eV off, and 0.11 eV too low on average. Works between other compounds, and the distance, are unchecked. About a fifth of the library was added after this comparison: most of its magnets, ordered alloys and semimetals, every crystal of over 24 atoms, and those with Pr, Nd or a noble gas.", "properties": {"work of separation": {"bar": "missed, with an error in a change of 1.18 J/m², against a bar of 0.45 and 1.44 for predicting no change", "least_change_taken_as_resolved": "1.45 J/m²"}, "contact potential": {"bar": "missed, with an error in a change of 0.41 eV, against a bar of 0.30 and 0.82 for predicting no change", "least_change_taken_as_resolved": "0.45 eV"}}}, "warnings": ["Nothing tests how far the two crystals would react in time, or whether this interface could be grown. Other faces, endings or oxygen contents can give very different values."], "caution": "Some of these results are doubtful; see the notes after them.", "substrate": {"formula": "PdCoO2", "space_group": "R-3m", "lattice_lengths_A": [2.817, 2.817, 17.74], "face": "(01-15)", "cells_in_the_ending": 1, "outer_planes_before_relaxing": "Pd, CoO₂ at 1.0 Å, Pd at 2.0 Å, CoO₂ at 3.0 Å", "on_the_relaxed_bare_face": "each element's outermost atom lies at a depth of 0.0 Å for Pd, 0.7 Å for O and 0.9 Å for Co", "bare_work_function_eV": 4.31}, "film": {"formula": "Ta2N", "space_group": "P-31m", "lattice_lengths_A": [5.279, 5.279, 4.923], "face": "(11-2-1)", "cells_in_the_ending": 1, "outer_planes_before_relaxing": "Ta₃N₂, Ta₃ at 0.4 Å, N at 1.3 Å, Ta₃N₂ at 2.4 Å", "on_the_relaxed_bare_face": "each element's outermost atom lies at a depth of 0.0 Å for N and 0.2 Å for Ta", "note": "The lattice lengths are the unstrained crystal's, and the bare levels the strained film's.", "bare_work_function_eV": 4.31}, "fit": "2 cells of Ta₂N(11-2-1) on 5 of PdCoO₂(01-15), with [1-21-3] along [12-3-1], in 101.1 Å² and 210 atoms; the film is strained by +1.4% and −2.4% in the plane and +0.6% along its normal", "values": {"work_of_separation_J_per_m2": 3.64, "shortest_distance_across_A": 1.95, "contact_potential_eV": 0.0}, "standard_errors": {"work_of_separation_J_per_m2": 0.02, "contact_potential_eV": 0.73, "shortest_distance_across_A": 0.02}, "definitions": {"work_of_separation_J_per_m2": "The energy to part the interface into two relaxed slabs, with the film still strained.", "shortest_distance_across_A": "The shortest distance between an atom of the substrate and one of the film.", "contact_potential_eV": "The film's work function less the substrate's, on the bare faces that join.", "standard_errors": "Rough allowances for tied endings, a field in a slab, charge in r²SCAN's bands or a semimetal's gap on the k-mesh. They aren't statistical, and leave out the method's own error."}, "search": ["the learned potential PET-MAD, with D3's dispersion, relaxed 64 placings of 4 pairs of endings, and has a work of separation of 3.99 J/m² for this one", "PdCoO₂ ends, before relaxing and in one cell of its face, in Pd, CoO₂ at 1.0 Å, Pd at 2.0 Å, CoO₂ at 3.0 Å", "Ta₂N ends, before relaxing and in one cell of its face, in Ta₃N₂, Ta₃ at 0.4 Å, N at 1.3 Å, Ta₃N₂ at 2.4 Å"], "other_endings": ["in the same DFT with PdCoO₂ ending in CoO₂, Pd at 1.1 Å, CoO₂ at 2.1 Å, which ranks 0.04 J/m² behind: contact potential −1.45 eV and work of separation 3.60 J/m², with a bare work function of 5.76 eV for PdCoO₂ and Ta–O nearest across (its joined cell's furthest atom, of Co, moved 0.96 Å)", "in the same DFT with Ta₂N ending in N, Ta₃N₂ at 1.1 Å, Ta₃ at 1.3 Å, N at 2.3 Å, which ranks 0.56 J/m² behind: contact potential −0.10 eV and work of separation 3.09 J/m², with a bare work function of 4.20 eV for Ta₂N and N–Co nearest across (its joined cell's furthest atom, of Pd, moved 0.58 Å)", "another pair of endings ties with the first, in this ranking or in the potential's alone, so its values could have come first"], "bonding": "shortest distance across 1.95 Å (Ta–O, the film's atom first); contacts within 1.17 times their covalent radii and 0.7 Å of both atoms' shortest: Ta–O 5.9 per nm² at 1.95–2.32 Å, Ta–Pd 12.9 per nm² at 2.39–2.97 Å, Ta–Co 7.9 per nm² at 2.44–3.03 Å", "structure": {"cell_A": [[1.409, 7.176, 0.0], [-14.085, 0.0, 0.0], [0.0, 0.0, 38.4]], "symbols": "O Co O Pd O Co O Pd O Co O Pd O Co O Pd O Co O Pd O Co O Pd O Co O Pd O Co O Pd O Co O Pd O Co O Pd O Co O Pd O Co O Pd O Co O Pd O Co O Pd O Co O Pd O Co O Pd O Co O Pd O Co O Pd O Co O Pd O Co O Pd O Co O Pd O Co O Pd O Co O Pd O Co O Pd O Co O Pd O Co O Pd O Co O Pd O Co O Pd O Co O Pd O Co O Pd N Ta Ta Ta N N Ta Ta Ta N Ta Ta Ta N N Ta Ta Ta N Ta Ta Ta N N Ta Ta Ta N Ta Ta Ta N N Ta Ta Ta N Ta Ta Ta N N Ta Ta Ta N Ta Ta Ta N N Ta Ta Ta N Ta Ta Ta N N Ta Ta Ta N Ta Ta Ta N N Ta Ta Ta N Ta Ta Ta N N Ta Ta Ta N Ta Ta Ta N N Ta Ta Ta", "substrate_atoms": 120, "positions_from_the_learned_potential_A": [[-9.86, 4.76, 7.61], [-11.27, 5.93, 7.83], [-9.86, 7.17, 7.86], [-9.86, 3.2, 8.78], [-11.27, 6.18, 9.64], [-11.27, 0.24, 9.72], [-9.86, 1.49, 9.85], [-11.27, 4.53, 10.76], [-11.27, 0.39, 11.62], [-9.86, 1.63, 11.74], [-11.27, 2.88, 11.88], [-9.86, 5.93, 12.75], [-9.85, 1.77, 13.63], [-11.27, 3.03, 13.76], [-9.86, 4.28, 13.89], [-9.83, 0.11, 14.74], [-11.28, 3.17, 15.65], [-9.85, 4.44, 15.78], [-11.24, 5.7, 15.87], [-11.27, 1.42, 16.69], [-9.83, 4.61, 17.66], [-11.22, 5.85, 17.91], [-9.74, 7.04, 18.06], [-10.12, 2.74, 18.6], [-7.04, 4.76, 7.61], [-8.45, 5.93, 7.83], [-7.04, 7.17, 7.86], [-7.04, 3.2, 8.78], [-8.45, 6.18, 9.64], [-8.45, 0.24, 9.72], [-7.04, 1.49, 9.85], [-8.45, 4.53, 10.76], [-8.45, 0.39, 11.62], [-7.04, 1.63, 11.74], [-8.45, 2.88, 11.88], [-7.04, 5.93, 12.75], [-7.04, 1.77, 13.63], [-8.45, 3.02, 13.78], [-7.05, 4.29, 13.94], [-7.06, 0.13, 14.78], [-8.45, 3.15, 15.67], [-7.04, 4.42, 15.81], [-8.43, 5.66, 15.89], [-8.48, 1.47, 16.84], [-6.99, 4.58, 18.0], [-8.39, 5.81, 17.84], [-7.04, 7.17, 18.45], [-7.08, 2.42, 18.84], [-4.23, 4.76, 7.61], [-5.64, 5.93, 7.83], [-4.23, 7.17, 7.86], [-4.23, 3.2, 8.78], [-5.63, 6.18, 9.64], [-5.64, 0.24, 9.72], [-4.23, 1.49, 9.85], [-5.63, 4.53, 10.76], [-5.63, 0.39, 11.62], [-4.23, 1.63, 11.74], [-5.63, 2.88, 11.88], [-4.23, 5.93, 12.75], [-4.23, 1.8, 13.62], [-5.64, 3.04, 13.77], [-4.24, 4.29, 13.88], [-4.24, 0.14, 14.72], [-5.62, 3.18, 15.66], [-4.25, 4.48, 15.76], [-5.68, 5.71, 15.96], [-5.64, 1.49, 16.75], [-4.24, 4.67, 17.62], [-5.6, 5.86, 18.01], [-4.26, 7.12, 17.95], [-3.91, 2.92, 18.62], [-1.41, 4.76, 7.61], [-2.82, 5.93, 7.83], [-1.41, 7.17, 7.86], [-1.41, 3.2, 8.78], [-2.82, 6.18, 9.64], [-2.82, 0.24, 9.72], [-1.41, 1.49, 9.85], [-2.82, 4.53, 10.76], [-2.82, 0.39, 11.62], [-1.41, 1.63, 11.74], [-2.82, 2.88, 11.88], [-1.41, 5.93, 12.75], [-1.41, 1.8, 13.62], [-2.82, 3.04, 13.75], [-1.41, 4.29, 13.88], [-1.42, 0.13, 14.71], [-2.82, 3.21, 15.63], [-1.41, 4.47, 15.77], [-2.82, 5.7, 15.85], [-2.83, 1.49, 16.68], [-1.41, 4.65, 17.66], [-2.87, 5.9, 17.79], [-1.48, 7.13, 18.03], [-1.24, 2.67, 18.54], [-12.68, 4.76, 7.61], [-0.0, 5.93, 7.83], [-12.68, 7.17, 7.86], [-12.68, 3.2, 8.78], [-0.0, 6.18, 9.64], [-0.0, 0.24, 9.72], [-12.68, 1.49, 9.85], [-0.0, 4.53, 10.76], [0.0, 0.39, 11.62], [-12.68, 1.63, 11.74], [0.0, 2.88, 11.88], [-12.68, 5.93, 12.75], [-12.68, 1.78, 13.62], [0.0, 3.04, 13.75], [-12.67, 4.28, 13.88], [-12.66, 0.11, 14.7], [0.01, 3.2, 15.63], [-12.67, 4.48, 15.76], [-0.0, 5.72, 15.88], [0.04, 1.44, 16.64], [-12.67, 4.73, 17.62], [-0.02, 5.91, 17.9], [-12.64, 7.14, 18.1], [-12.8, 2.86, 18.49], [-9.28, 0.63, 30.79], [-0.86, 1.82, 29.96], [-11.63, 6.65, 29.85], [-9.72, 4.19, 29.89], [-12.85, 1.61, 29.97], [-0.63, 3.98, 30.02], [-12.66, 3.76, 29.55], [-0.44, 6.16, 29.71], [-10.76, 1.42, 29.68], [-11.17, 5.0, 28.63], [-9.7, 6.29, 27.73], [-0.75, 3.9, 27.68], [-12.98, 1.52, 27.67], [-0.57, 6.08, 27.52], [-10.89, 1.27, 27.52], [-8.79, 1.06, 27.33], [-10.7, 3.42, 27.31], [-12.59, 5.83, 27.32], [-0.33, 2.29, 26.32], [-12.98, 3.51, 25.35], [-11.1, 1.11, 25.35], [-0.77, 5.9, 25.35], [-10.88, 3.28, 25.19], [-12.78, 5.66, 25.14], [-10.69, 5.45, 24.99], [0.12, 0.65, 25.0], [-8.79, 3.05, 24.98], [-9.24, 6.69, 24.01], [-9.22, 0.73, 22.92], [-12.97, 5.53, 22.94], [-11.06, 3.18, 23.06], [-0.11, 0.49, 22.8], [-8.97, 2.92, 22.88], [0.16, 2.61, 22.61], [-8.76, 5.09, 22.64], [-12.13, 0.18, 22.67], [-12.48, 3.92, 21.62], [-11.0, 5.16, 20.72], [-9.08, 2.8, 20.79], [-0.17, 0.27, 20.03], [-8.94, 4.95, 20.5], [-12.22, 0.09, 20.53], [-8.76, 7.08, 19.94], [-11.89, 2.13, 20.6], [0.12, 4.61, 20.28], [-2.23, 0.63, 30.79], [-7.9, 1.82, 29.96], [-4.59, 6.65, 29.85], [-2.68, 4.19, 29.89], [-5.81, 1.61, 29.97], [-7.67, 3.98, 30.02], [-5.61, 3.76, 29.55], [-7.48, 6.16, 29.71], [-3.71, 1.42, 29.68], [-4.13, 5.0, 28.63], [-2.65, 6.29, 27.73], [-7.79, 3.9, 27.68], [-5.94, 1.52, 27.67], [-7.61, 6.08, 27.52], [-3.85, 1.27, 27.52], [-1.75, 1.06, 27.33], [-3.66, 3.42, 27.31], [-5.55, 5.83, 27.32], [-7.37, 2.29, 26.32], [-5.94, 3.51, 25.35], [-4.06, 1.11, 25.35], [-7.82, 5.9, 25.35], [-3.84, 3.28, 25.17], [-5.74, 5.65, 25.13], [-3.65, 5.44, 24.97], [-6.94, 0.64, 24.99], [-1.75, 3.05, 24.96], [-2.18, 6.68, 24.01], [-2.16, 0.72, 22.93], [-5.96, 5.51, 22.93], [-4.04, 3.18, 23.02], [-7.17, 0.47, 22.73], [-1.94, 2.9, 22.86], [-6.88, 2.63, 22.65], [-1.71, 5.08, 22.64], [-5.09, 0.17, 22.69], [-5.5, 3.92, 21.59], [-4.0, 5.14, 20.65], [-2.18, 2.81, 20.78], [-7.31, 0.24, 20.35], [-1.9, 4.97, 20.51], [-5.17, 0.06, 20.56], [-1.71, 7.04, 20.01], [-5.04, 2.1, 20.56], [-6.93, 4.66, 20.14]], "relaxed_positions_A": [[-9.86, 4.76, 7.61], [-11.27, 5.93, 7.83], [-9.86, 7.17, 7.86], [-9.86, 3.2, 8.78], [-11.27, 6.18, 9.64], [-11.27, 0.24, 9.72], [-9.86, 1.49, 9.85], [-11.27, 4.53, 10.76], [-11.27, 0.39, 11.62], [-9.86, 1.63, 11.74], [-11.27, 2.88, 11.88], [-9.86, 5.93, 12.75], [-9.85, 1.77, 13.63], [-11.27, 3.02, 13.76], [-9.86, 4.27, 13.89], [-9.84, 0.1, 14.74], [-11.28, 3.15, 15.64], [-9.85, 4.42, 15.77], [-11.24, 5.69, 15.87], [-11.27, 1.39, 16.68], [-9.82, 4.57, 17.65], [-11.23, 5.81, 17.92], [-9.74, 7.02, 18.05], [-10.14, 2.73, 18.6], [-7.04, 4.76, 7.61], [-8.45, 5.93, 7.83], [-7.04, 7.17, 7.86], [-7.04, 3.2, 8.78], [-8.45, 6.18, 9.64], [-8.45, 0.24, 9.72], [-7.04, 1.49, 9.85], [-8.45, 4.53, 10.76], [-8.45, 0.39, 11.62], [-7.04, 1.63, 11.74], [-8.45, 2.88, 11.88], [-7.04, 5.93, 12.75], [-7.04, 1.77, 13.64], [-8.45, 3.02, 13.77], [-7.05, 4.28, 13.92], [-7.07, 0.12, 14.78], [-8.45, 3.12, 15.67], [-7.04, 4.41, 15.8], [-8.43, 5.65, 15.88], [-8.48, 1.44, 16.84], [-6.97, 4.54, 17.97], [-8.37, 5.78, 17.87], [-7.03, 7.13, 18.41], [-7.15, 2.41, 18.84], [-4.23, 4.76, 7.61], [-5.64, 5.93, 7.83], [-4.23, 7.17, 7.86], [-4.23, 3.2, 8.78], [-5.63, 6.18, 9.64], [-5.64, 0.24, 9.72], [-4.23, 1.49, 9.85], [-5.63, 4.53, 10.76], [-5.63, 0.39, 11.62], [-4.23, 1.63, 11.74], [-5.63, 2.88, 11.88], [-4.23, 5.93, 12.75], [-4.23, 1.79, 13.62], [-5.64, 3.03, 13.77], [-4.24, 4.29, 13.88], [-4.23, 0.13, 14.72], [-5.63, 3.17, 15.66], [-4.24, 4.47, 15.76], [-5.68, 5.69, 15.95], [-5.65, 1.47, 16.74], [-4.23, 4.64, 17.62], [-5.59, 5.84, 18.03], [-4.24, 7.09, 17.94], [-3.86, 2.91, 18.62], [-1.41, 4.76, 7.61], [-2.82, 5.93, 7.83], [-1.41, 7.17, 7.86], [-1.41, 3.2, 8.78], [-2.82, 6.18, 9.64], [-2.82, 0.24, 9.72], [-1.41, 1.49, 9.85], [-2.82, 4.53, 10.76], [-2.82, 0.39, 11.62], [-1.41, 1.63, 11.74], [-2.82, 2.88, 11.88], [-1.41, 5.93, 12.75], [-1.41, 1.79, 13.62], [-2.82, 3.04, 13.75], [-1.41, 4.29, 13.88], [-1.42, 0.12, 14.71], [-2.83, 3.19, 15.63], [-1.41, 4.45, 15.78], [-2.81, 5.69, 15.85], [-2.84, 1.47, 16.68], [-1.41, 4.61, 17.68], [-2.87, 5.86, 17.85], [-1.47, 7.11, 18.02], [-1.24, 2.54, 18.57], [-12.68, 4.76, 7.61], [-0.0, 5.93, 7.83], [-12.68, 7.17, 7.86], [-12.68, 3.2, 8.78], [-0.0, 6.18, 9.64], [-0.0, 0.24, 9.72], [-12.68, 1.49, 9.85], [-0.0, 4.53, 10.76], [0.0, 0.39, 11.62], [-12.68, 1.63, 11.74], [0.0, 2.88, 11.88], [-12.68, 5.93, 12.75], [-12.68, 1.78, 13.62], [0.0, 3.04, 13.75], [-12.67, 4.28, 13.87], [-12.65, 0.1, 14.69], [0.01, 3.18, 15.62], [-12.67, 4.47, 15.76], [-0.01, 5.7, 15.88], [0.03, 1.42, 16.59], [-12.69, 4.68, 17.62], [-0.02, 5.88, 17.89], [-12.65, 7.1, 17.99], [-12.83, 2.78, 18.5], [-9.29, 0.67, 30.76], [-0.88, 1.86, 29.93], [-11.65, 6.69, 29.82], [-9.74, 4.24, 29.86], [-12.87, 1.65, 29.94], [-0.64, 4.02, 29.99], [-12.67, 3.8, 29.53], [-0.45, 6.21, 29.68], [-10.77, 1.46, 29.65], [-11.19, 5.04, 28.6], [-9.71, 6.33, 27.71], [-0.77, 3.94, 27.65], [-12.99, 1.56, 27.64], [-0.59, 6.12, 27.49], [-10.9, 1.31, 27.49], [-8.81, 1.1, 27.3], [-10.72, 3.46, 27.28], [-12.6, 5.87, 27.29], [-0.35, 2.33, 26.29], [-12.99, 3.55, 25.32], [-11.12, 1.15, 25.32], [-0.79, 5.94, 25.32], [-10.89, 3.32, 25.14], [-12.79, 5.7, 25.11], [-10.69, 5.48, 24.97], [0.12, 0.69, 24.99], [-8.8, 3.09, 24.95], [-9.25, 6.72, 23.98], [-9.24, 0.76, 22.92], [-12.99, 5.56, 22.92], [-11.08, 3.18, 23.03], [-0.11, 0.52, 22.84], [-8.98, 2.94, 22.87], [0.16, 2.64, 22.63], [-8.75, 5.12, 22.63], [-12.14, 0.16, 22.64], [-12.5, 3.92, 21.58], [-11.03, 5.17, 20.69], [-9.11, 2.83, 20.79], [-0.14, 0.29, 19.9], [-8.97, 4.93, 20.49], [-12.25, 0.09, 20.5], [-8.79, 7.04, 19.91], [-11.89, 2.11, 20.6], [0.12, 4.54, 20.2], [-2.25, 0.67, 30.76], [-7.92, 1.86, 29.93], [-4.6, 6.69, 29.82], [-2.7, 4.24, 29.86], [-5.82, 1.65, 29.94], [-7.69, 4.02, 29.99], [-5.63, 3.8, 29.53], [-7.49, 6.21, 29.68], [-3.73, 1.46, 29.65], [-4.14, 5.04, 28.6], [-2.67, 6.33, 27.71], [-7.81, 3.94, 27.65], [-5.95, 1.56, 27.64], [-7.63, 6.12, 27.49], [-3.86, 1.31, 27.49], [-1.76, 1.1, 27.3], [-3.68, 3.46, 27.28], [-5.56, 5.87, 27.29], [-7.39, 2.33, 26.29], [-5.95, 3.55, 25.32], [-4.07, 1.15, 25.32], [-7.83, 5.94, 25.32], [-3.86, 3.32, 25.12], [-5.75, 5.7, 25.09], [-3.65, 5.47, 24.96], [-6.95, 0.68, 24.94], [-1.76, 3.09, 24.94], [-2.21, 6.71, 23.99], [-2.16, 0.73, 22.92], [-5.92, 5.54, 22.9], [-4.07, 3.19, 22.98], [-7.18, 0.52, 22.71], [-1.94, 2.92, 22.85], [-6.89, 2.67, 22.64], [-1.73, 5.11, 22.63], [-5.06, 0.21, 22.64], [-5.5, 3.95, 21.55], [-3.97, 5.19, 20.51], [-2.2, 2.83, 20.78], [-7.33, 0.27, 20.42], [-1.89, 4.92, 20.51], [-5.21, 0.12, 20.5], [-1.74, 7.0, 20.01], [-5.12, 2.16, 20.5], [-6.96, 4.7, 20.09]], "largest_force_eV_per_A": 0.049}, "notes_on_the_results": {"warnings": ["The crystals have begun to react or mix, and the values include that. These atoms have lost at least half of their shortest bonds to their own crystal, and are bonded to the other: 1 Ta of Ta₂N (from N to O)."]}, "run_times": ["structure search with the learned potential PET-MAD and D3 (210 atoms): 565 s on 16 vCPUs (Intel Xeon).", "r²SCAN+rVV10 relaxation of a slab in our DFT code, 7 runs (90 to 210 atoms): 49 to 1,360 s each on 16 vCPUs (AMD EPYC, Intel Xeon).", "r²SCAN+rVV10 single point of a slab in our DFT code, 7 runs (90 to 210 atoms): 53 to 745 s each on 16 vCPUs (AMD EPYC)."]}